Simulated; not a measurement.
{"title": "The residual resistivity of amorphous Ti45W30N25", "composition, at.%": {"Ti": 45.0, "W": 30.0, "N": 25.0}, "series": ["The residual resistivity of amorphous Ti–W–N with Ti:W about 3:2", "The residual resistivity of amorphous Ti–W–N with about 25 at.% N"], "method": "The Kubo–Greenwood formula, summed by our own script on the levels and velocities of plane-wave PAW DFT in VASP 6.6.1, in r²SCAN, PBEsol and LDA, all on structures that PBEsol relaxed at 520 eV on 2×2×2 k-points. Each method has one self-consistent run on each cell, on 8 other inequivalent k-points, at 400 eV, with a Gaussian smearing of 0.1 eV and the PBE PAW datasets N, Ti_pv and W. The runs have no spin, and no moments were tried. A periodic cell conducts perfectly by itself, so each one's conductivity, as a mean over directions, was summed with an added scattering rate η of 0.1 to 0.5 eV (a Lorentzian's half width), and fitted to 1/(ρ + aη) + cη. The result is the cells' mean ρ, and the extrapolation is our own. The atoms are at rest, so it leaves out phonons, as well as grain boundaries, surfaces, spin–orbit coupling and localisation beyond the cell.", "structures found by": "Three glasses of 140 atoms in a cube were quenched on the learned potential PET-MAD-XS, which has no spin, with every mass set to 40 u. Each random packing was held at 4200 K for 4 ps, cooled to 1260 K at a fixed volume, in 20 ps, and then further at zero pressure. The learned potential PET-MAD relaxed its atoms, and PBEsol then relaxed those and its volume. That is a far faster quench than any real one, and a deposited film may be less dense, differently ordered, partly crystalline or of several phases.", "our tests": "We haven't tested the size of the glass's cell, or the speed of its quench.", "lab check": "This method missed its lab check on glasses. r²SCAN (or PBEsol, for one with moments) was off by a factor of 1.5 on average, where our limit for passing is 1.35, against the measured resistivities of 14 amorphous alloys of transition metals with Si, Al or N. It was too low for 12 of them, and sevenfold too low for the richest in Si. It also put two of Ti with Si in the wrong order, among three pairs that differ only in composition. All were of two elements, only one had N, and none had Cu, Ru, Rh, Ir, B, C, O or two transition metals.", "doubts": ["Some of these results are doubtful; see the notes after them."], "results": {"r²SCAN": {"the residual resistivity, in µΩ·cm": 189, "the same from each cell alone, µΩ·cm": [186, 190, 190], "the same from η of 0.2 to 0.6 eV, µΩ·cm": 188, "states at the Fermi level, per eV and atom": 0.61}, "PBEsol": {"the residual resistivity, in µΩ·cm": 173, "the same from each cell alone, µΩ·cm": [171, 177, 172], "the same from η of 0.2 to 0.6 eV, µΩ·cm": 174, "states at the Fermi level, per eV and atom": 0.68}, "LDA": {"the residual resistivity, in µΩ·cm": 169, "the same from each cell alone, µΩ·cm": [168, 173, 167], "the same from η of 0.2 to 0.6 eV, µΩ·cm": 170, "states at the Fermi level, per eV and atom": 0.69}}, "the methods' range, as % of their mean": 11, "each element's rough share of the states at the Fermi level within the atoms' spheres, in r²SCAN, %": {"Ti": 59, "W": 38, "N": 3}, "the relaxed cells, in PBEsol": {"density, g/cm³": 9.94, "shortest and typical distance from an atom of the first element to the nearest of the second, Å": {"N–N": [2.45, 2.74], "N–W": [1.94, 2.14], "N–Ti": [1.86, 2.0], "W–W": [2.42, 2.58], "W–Ti": [2.44, 2.7], "Ti–Ti": [2.49, 2.75]}}, "the first cell": {"vectors, Å": [[12.305, 0.0, 0.0], [0.0, 12.305, 0.0], [0.0, 0.0, 12.305]], "atoms, Å": [["N", 6.32, 7.63, 1.47], ["N", 4.65, 0.17, 6.77], ["N", 6.07, 2.97, 4.67], ["N", 10.05, 2.92, 0.22], ["N", 11.19, 6.21, 1.36], ["N", 7.38, 11.38, 1.98], ["N", 2.02, 0.53, 6.55], ["N", 7.04, 9.38, 3.65], ["N", 0.01, 3.85, 5.97], ["N", 8.29, 2.62, 2.68], ["N", 5.63, 9.63, 11.58], ["N", 7.5, 0.62, 4.47], ["N", 6.85, 0.84, 12.08], ["N", 12.1, 9.46, 0.73], ["N", 7.76, 10.46, 7.24], ["N", 7.57, 6.63, 8.12], ["N", 9.21, 8.07, 11.17], ["N", 4.8, 0.09, 3.48], ["N", 9.87, 8.94, 6.1], ["N", 1.27, 5.17, 2.82], ["N", 6.12, 8.7, 6.39], ["N", 4.27, 11.71, 9.55], ["N", 3.7, 3.11, 10.98], ["N", 9.04, 5.58, 11.67], ["N", 5.67, 4.44, 10.38], ["N", 2.62, 3.5, 5.96], ["N", 11.41, 9.93, 10.51], ["N", 9.12, 7.82, 2.52], ["N", 4.25, 6.18, 0.76], ["N", 4.24, 0.94, 0.02], ["N", 3.31, 3.04, 2.4], ["N", 9.88, 11.42, 3.34], ["N", 6.33, 3.64, 0.79], ["N", 12.16, 2.08, 3.45], ["N", 0.59, 6.9, 11.92], ["Ti", 6.33, 4.9, 4.29], ["Ti", 6.19, 2.8, 2.61], ["Ti", 5.74, 6.05, 9.0], ["Ti", 1.53, 4.81, 4.84], ["Ti", 10.38, 8.56, 9.52], ["Ti", 9.87, 7.66, 4.46], ["Ti", 8.29, 7.3, 0.64], ["Ti", 5.52, 2.44, 11.64], ["Ti", 6.45, 11.34, 3.78], ["Ti", 2.75, 2.57, 0.4], ["Ti", 6.02, 5.55, 1.61], ["Ti", 4.39, 8.0, 7.19], ["Ti", 5.72, 0.3, 1.45], ["Ti", 6.25, 9.72, 1.35], ["Ti", 1.15, 3.24, 2.61], ["Ti", 0.88, 1.13, 8.17], ["Ti", 8.75, 9.89, 2.69], ["Ti", 8.16, 12.12, 6.11], ["Ti", 7.15, 8.65, 8.18], ["Ti", 3.39, 12.01, 5.13], ["Ti", 3.14, 11.63, 7.86], ["Ti", 1.27, 4.15, 7.52], ["Ti", 8.06, 2.39, 0.61], ["Ti", 7.93, 9.31, 5.56], ["Ti", 0.65, 8.71, 11.09], ["Ti", 7.13, 4.89, 11.71], ["Ti", 5.5, 7.51, 11.84], ["Ti", 5.45, 11.74, 11.23], ["Ti", 0.4, 0.9, 1.63], ["Ti", 3.24, 1.12, 2.83], ["Ti", 0.71, 11.35, 6.12], ["Ti", 8.42, 6.6, 9.97], ["Ti", 4.43, 3.53, 9.05], ["Ti", 11.6, 5.78, 3.28], ["Ti", 5.72, 10.69, 6.84], ["Ti", 7.27, 7.45, 3.26], ["Ti", 3.32, 5.03, 2.21], ["Ti", 6.21, 3.48, 6.7], ["Ti", 3.45, 1.98, 6.98], ["Ti", 10.16, 9.47, 12.17], ["Ti", 2.74, 12.01, 0.48], ["Ti", 11.03, 8.11, 1.9], ["Ti", 10.44, 1.02, 11.96], ["Ti", 9.98, 4.78, 0.91], ["Ti", 0.64, 5.36, 0.87], ["Ti", 5.72, 1.1, 5.36], ["Ti", 11.85, 8.73, 6.67], ["Ti", 5.32, 9.03, 4.59], ["Ti", 2.1, 9.16, 8.03], ["Ti", 3.46, 1.14, 10.31], ["Ti", 3.94, 5.14, 11.29], ["Ti", 10.62, 10.33, 4.81], ["Ti", 10.87, 6.63, 11.49], ["Ti", 9.4, 7.37, 7.27], ["Ti", 10.4, 2.49, 2.23], ["Ti", 10.8, 3.13, 7.18], ["Ti", 8.14, 11.62, 0.16], ["Ti", 9.46, 3.74, 10.62], ["Ti", 3.93, 3.25, 4.44], ["Ti", 5.63, 0.83, 8.45], ["Ti", 8.55, 0.54, 2.79], ["Ti", 11.07, 3.48, 4.53], ["Ti", 1.14, 1.91, 5.26], ["W", 2.73, 9.15, 4.61], ["W", 0.86, 1.05, 10.96], ["W", 9.86, 11.27, 10.31], ["W", 2.92, 6.02, 8.51], ["W", 7.12, 3.42, 9.4], ["W", 7.59, 11.23, 9.12], ["W", 8.46, 4.65, 2.89], ["W", 4.29, 7.9, 2.21], ["W", 7.55, 9.37, 10.92], ["W", 0.34, 7.3, 8.48], ["W", 11.03, 0.6, 4.12], ["W", 2.5, 7.19, 0.29], ["W", 1.91, 3.37, 10.08], ["W", 1.24, 11.33, 3.49], ["W", 10.82, 5.53, 8.69], ["W", 4.96, 9.71, 9.53], ["W", 11.41, 10.93, 2.08], ["W", 1.58, 9.41, 1.71], ["W", 6.63, 6.69, 6.22], ["W", 3.67, 9.54, 12.21], ["W", 10.5, 1.03, 9.09], ["W", 4.01, 5.02, 6.55], ["W", 1.82, 7.09, 3.05], ["W", 9.0, 5.28, 5.24], ["W", 8.44, 4.77, 7.68], ["W", 12.28, 10.8, 8.84], ["W", 3.87, 10.62, 2.67], ["W", 1.04, 5.73, 10.32], ["W", 7.91, 1.17, 10.38], ["W", 2.42, 10.88, 10.27], ["W", 10.71, 0.43, 6.63], ["W", 8.26, 1.87, 7.7], ["W", 11.53, 5.86, 6.11], ["W", 1.88, 7.04, 6.11], ["W", 12.13, 3.12, 12.23], ["W", 0.2, 8.64, 4.1], ["W", 8.29, 2.51, 4.9], ["W", 3.24, 7.83, 10.08], ["W", 4.18, 6.56, 4.49], ["W", 9.83, 10.42, 7.57], ["W", 12.29, 11.21, 11.86], ["W", 11.76, 3.25, 9.65]]}, "notes_on_the_results": {"doubts": ["Its elements have begun to part, on the scale of the whole cell, so the value may depend on the cell's size."]}, "run_times": ["melting and quenching, on the learned potential PET-MAD-XS, 3 runs (140 atoms): 925 to 1,013 s each on 4 vCPUs (Intel Xeon).", "relaxations with the learned potential PET-MAD, and not DFT, 3 runs (140 atoms): 40 to 45 s each on 4 vCPUs (AMD EPYC).", "PBEsol relaxation, in VASP, 7 runs (140 atoms): 866 to 4,233 s each on 32 vCPUs (AMD EPYC, Intel Xeon).", "r²SCAN single point with optical matrix elements, in VASP, 3 runs (140 atoms): 1,748 to 2,154 s each on 32 vCPUs (AMD EPYC).", "PBEsol single point with optical matrix elements, in VASP, 3 runs (140 atoms): 815 to 1,143 s each on 32 vCPUs (AMD EPYC, Intel Xeon).", "LDA single point with optical matrix elements, in VASP, 3 runs (140 atoms): 1,101 to 1,190 s each on 32 vCPUs (AMD EPYC, Intel Xeon)."]}